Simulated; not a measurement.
{"formula": "CaBe2N2", "space_group": "I4/mcm", "property": "electric field gradients and quadrupole couplings", "method": {"name": "r²SCAN", "program": "dft", "known_error": "In our tests on 74 crystals, 83 quadrupole couplings of various elements lay typically 10% from the measured ones, and within 25% four times in five, though small ones can be far off."}, "notes": ["The gradients are for atoms at rest. Vzz is the tensor's principal value of largest size. A coupling is the size of eQVzz/h, for the isotope's tabulated quadrupole moment Q (Stone, IAEA, INDC(NDS)-0833, 2021).", "The remaining notes are on the crystal's structure and ground state.", "The gap in r²SCAN is typically 20 to 30% too narrow, by our tests."], "structure": {"cell": {"a": 5.534, "c": 6.843}, "sites": [["Ca", "4a", 0, 0, 0.25], ["Be", "8h", 0.1259, 0.6259, 0], ["N", "8h", 0.3305, 0.8305, 0]], "relaxed_in": "r²SCAN", "starting_structure": "a measured one from the Crystallography Open Database"}, "values": {"sites": {"Ca": {"Vzz_1e21_V_per_m2": -0.72, "asymmetry": 0.0, "isotope": "43Ca", "quadrupole_coupling_size_MHz": 0.713, "highest_NQR_line_MHz": 0.153}, "Be": {"Vzz_1e21_V_per_m2": 1.22, "asymmetry": 0.14, "isotope": "9Be", "quadrupole_coupling_size_MHz": 1.56, "highest_NQR_line_MHz": 0.781}, "N": {"Vzz_1e21_V_per_m2": 2.73, "asymmetry": 0.11, "Vzz_axis": "along c", "isotope": "14N", "quadrupole_coupling_size_MHz": 1.35, "highest_NQR_line_MHz": 1.05}}}, "ground_state": {"method": "r²SCAN", "program": "dft", "energy_above_hull_meV_per_atom": 0, "magnetic_order": "none"}, "notes_on_the_results": {"notes": ["By Löwdin's projections, N's p orbital along the axis of Vzz holds 1.41 electrons, and the two across it 1.47 each on average. These counts move charge from anions to cations, so they compare only between sites with like neighbours, and to about 0.03 electron. In our tests an imbalance of under 0.2 electron followed the gradient poorly."]}, "run_times": {"this_property": ["r²SCAN single point with electric field gradients (10 atoms, 7×7×7 k-mesh): 4 s on 4 vCPUs (AMD EPYC).", "r²SCAN single point (10 atoms, 7×7×7 k-mesh): 5 s on 4 vCPUs (AMD EPYC).", "Together these used 36 vCPU-seconds."]}}